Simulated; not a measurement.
{"formula": "BaHo2PdO5", "space_group": "P4/mbm", "property": "pair of antisites", "of": {"defect": "Ba and Ho on each other's sites", "charge": 0}, "method": {"name": "r²SCAN supercell, relaxed in a fixed cell", "program": "our DFT code", "known_error": "It wasn't checked against measurement; in our tests larger cells changed it by up to 0.52 eV, and may change it by more where the two atoms aren't neighbours or leave their sites."}, "notes": ["Two nearby atoms of unlike elements, from among Ba, Ho and Pd, were exchanged in a supercell of 72 atoms that repeats every 10.9 Å, and all atoms were relaxed in the fixed cell.", "Only the neutral defect was calculated, though in a crystal with a gap a charged one may cost less.", "The remaining notes are on the crystal's structure and ground state.", "Ho is calculated as trivalent, with its 4f electrons held in the core, so their moment and levels are left out. Its PAW file is pslibrary's, regenerated with an added f projector that was set by agreement with VASP.", "The gap in r²SCAN is usually too narrow, but the 4f levels that are left out, above all Pr's and Tb's, can really lie inside a wide gap, and make the real one narrower still."], "structure": {"cell": {"a": 6.48, "c": 5.847}, "sites": [["Ba", "2a", 0, 0, 0], ["Ho", "4h", 0.1731, 0.6731, 0.5], ["Pd", "2d", 0, 0.5, 0], ["O", "2b", 0, 0, 0.5], ["O", "8k", 0.3592, 0.8592, 0.2603]], "relaxed_in": "r²SCAN", "starting_structure": "a measured one from the Crystallography Open Database"}, "values": {"energy_to_exchange_two_nearby_atoms_eV": 3.04}, "ground_state": {"method": "r²SCAN", "program": "our DFT code", "energy_above_hull_meV_per_atom": 3, "magnetic_order_without_4f_moments": "none"}, "notes_on_the_results": {"notes": ["The cheapest pair is Ba–Ho (3.78 Å), whose exchange takes 3.04 eV.", "The mean distance to the atoms that were nearest to each site goes from 3.02 to 2.94 Å with Ho on Ba's site (4 Pd and 10 O, which end at 2.28 to 3.83 Å) and from 2.30 to 2.54 Å with Ba on Ho's site (4 O, which end at 2.44 to 2.63 Å). Those atoms are each site's nearest before the swap, and needn't be so afterwards. The distances that shorten by 0.4 Å or more, to under 3.6 Å, are 2 Ho–Ho from 3.78 to 3.35 Å, 6 Ho–O from 2.93 to 2.33 Å, 3 O–O from 3.54 to 3.03 Å, 1 O–O from 3.54 to 3.08 Å, 1 O–O from 3.81 to 3.37 Å and 1 O–O from 4.67 to 3.50 Å. In all, 1 Ho and 1 O move by 0.6 to 1.0 Å.", "The crystal's gap in r²SCAN is 2.47 eV, and the swap leaves no level deep in it, and no free electrons or holes.", "A learned potential (PET-OMat) gave DFT its first guess. It also pushed the atoms around this pair to look for other minima, and the lowest that it reached in that way led DFT to a higher form. Also relaxed: Ba–Ho (3.78 Å) from a pushed guess, 0.04 eV higher. Further pairs were relaxed only with that potential, which puts Ho–Pd (3.33 Å) and Ba–Pd (3.24 Å) higher, though it can misrank them."]}, "run_times": {"this_property": ["The learned potential PET-OMat, relaxations of a supercell with an antisite pair (72 atoms, 3 defect positions): 61 s on 16 vCPUs (AMD EPYC).", "Our DFT code, r²SCAN relaxation in a fixed cell, 3 runs (72 atoms, 2×2×2 k-mesh, 5 steps): 31 to 45 s each on 16 vCPUs (AMD EPYC), summing to 2.0 min.", "Our DFT code, r²SCAN single point, 6 runs (72 atoms): from 33 s (2×2×2 k-mesh, spin-polarised) to 97 s (3×3×3 k-mesh) on 16 vCPUs (AMD EPYC), summing to 4.9 min.", "Our DFT code, r²SCAN single point, 2 runs (18 atoms): 10 s (32 k-points) and 14 s (108 k-points) on 4 vCPUs (AMD EPYC).", "Together these used 2.1 vCPU-hours.", "Its runs, timed or not, include those on the perfect crystal."]}}